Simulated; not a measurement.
{"film": "amorphous In–Ga–Zn oxide (In:Ga:Zn = 2:2:1)", "defect": "one added H", "series": "Added H atoms in amorphous In–Ga–Zn oxide (In:Ga:Zn = 2:2:1), from site to site", "method": "Plane-wave PAW DFT in our DFT code, at the one k-point (¼, ¼, ¼) and at the film's own fixed lattice. r²SCAN found the structures, with the middle of a smooth cutoff at 330 eV in the searches and then at 540 eV. HSE06, DD-PBE0 and HISS are single points at those structures, at 510 eV. DD-PBE0 has 1/ε∞ = 0.278 of exact exchange, by the film's calculated ε∞, and HISS is a double range-separated hybrid. An even number of electrons was relaxed without spin, and then tested for a lower magnetic state in r²SCAN, but in the hybrids only at saddles with a narrow gap. \"HSE06, relaxed\" is no single point, but has each structure converged again in HSE06. At each charge DFT relaxed starting structures about the site, and for a full shell that stayed there a learned potential proposed more. The lowest form at the site was taken, which needn't be the lowest in the cell. Where hops were searched, it then settled, step by step, into any lower minimum that it reaches with its electrons kept, either over less than 0.2 eV or, if that minimum is no hop away, by a way no higher than its lowest hop. Values are for the settled form unless they say otherwise. H was searched throughout one sphere, of radius 3.5 Å about an O, so its forms lie at different places. At +1 it's a hydroxyl. At −1 it was searched as H⁻ on metal, and separately as a hydroxyl beside two electrons that metals trap within 4.2 Å of the H, and a level takes the lower of those in each method unless it says otherwise. That second search mostly began by drawing two metals together as the O between them made way. It had no learned potential, hops or settling, so how fast its form arises is unknown, and charge 0 wasn't started from it. A formation energy has the Fermi level at the conduction edge, counts O from ½O₂ and H from ½H₂ at rest, and has Kumagai and Oba's correction for a charge's images. A level (q/q′) is the Fermi level at which those charges tie. Levels are counted from the same method's conduction edge in the perfect cell, with its atoms at rest, so a negative one is in the gap and a positive one in the band. That edge is at Γ, from a 2×2×2 mesh. Electrons that spread over more than a quarter of the atoms are the band's, and give no value. Atoms' shares and charges, lengths and harmonic wavenumbers are r²SCAN's. A free energy adds the ideal gas and three modes for each atom that comes or goes, and no other change in the film's vibrations or edges. To see whether the glass itself had relaxed, each full shell's form was undone, with any missing O put back in the best of up to 25 holes. A form one hop away wasn't, and may include such a gain. It's the end of one of the lowest few hops, and others may end lower. In, Ga and Zn count as bonded to O within 2.65, 2.35 and 2.5 Å, and to H within 2.45, 2.2 and 2.25. A bond to O is broken or made if it passes that by 0.15 Å on both sides. Coordinates are in Å from the O, the vacant site, the H or the middle of two H.", "film's_making": "The film is modelled by 8 cubic, periodic and stoichiometric cells of 168 atoms, with no surface and no hydrogen of their own. A learned potential cooled each from a melt, at 10 K/ps from 1,900 to 700 K, at no pressure. r²SCAN relaxed the cells to zero pressure, though a cube keeps a shear stress of about 1 GPa, and aged them: it put a vacancy (neutral, and +2) or a proton at each O, or a hydride beside each metal atom, relaxed, undid that and relaxed again, and kept any form that was over 0.04 eV lower with no O–O or metal–metal bond. A wider search can still find lower ones. A sputtered or ALD film isn't made so, and its structure may differ.", "known_errors": "At 34 sites r²SCAN's search was repeated with twice the effort and another seed. Of their 60 forms, 49 kept their energy within 0.05 eV. Seven came out lower, by up to 0.4 eV (about 30% of r²SCAN's gap), and four higher, by up to 0.75. Forms in five compositions were relaxed again in cells eight times as large, in r²SCAN at the lower cutoff and with no new search. Some bare vacancies then gave their electrons to the band, and fell by 0.4 to 1.5 eV (30% of r²SCAN's gap or more), so the small cell can hold forms that a film wouldn't. They were all three neutral ones whose filled level lay within 0.3 eV of the conduction edge, three of 13 from there to 0.7, and seven of nine at +1 within 0.6, but none of 13 deeper forms. With electrons kept at the defect, 39 levels moved by 0.05 eV (root mean square; 4% of that gap), and 81 formation energies by 0.06, but 20 others, in which more than five atoms move over 0.5 Å, by 0.18 (15%). At the same structures, 16 r²SCAN levels differed in VASP by 0.04 eV, and 40 formation energies by 0.07 (root mean squares; 3 and 5% of the gap). From each method's conduction edge, 29 levels lay on average 0.57 eV higher in r²SCAN than in the RPA with G₀W₀'s edge, and 0.40 higher in HSE06 (19 and 14% of G₀W₀'s gap). DD-PBE0's and HISS's differed from the RPA's by 2 and 5% of it (root mean squares), though their gaps are 17% wider. Those tests were made before the hydroxyl was searched at −1. With about twice the starts its energy stayed within 0.05 eV at 17 of 24 sites, fell at six, by up to 0.3 eV (about 25% of r²SCAN's gap), and rose at one, by 0.4. A site then also starts from the whole cell's other minima, which lowered about one in eight, by a median of 0.3 eV and up to 1.2. Others may be missed by as much. In cells eight times as large, 20 forms with two electrons trapped beside one H were relaxed again too. Five of the nine whose filled level lay over r²SCAN's conduction edge or within 0.3 eV of it gave them to the band, but none of 11 deeper ones. With their electrons kept, their levels moved by 0.05 eV (root mean square; 3% of r²SCAN's gap). With the hydroxyl, 13 r²SCAN levels differed in VASP by 0.02 eV (2% of the gap), and 11 lay on average 0.57 eV over the RPA's, HSE06's 0.36 over, DD-PBE0's 0.04 under and HISS's 0.06 over (19, 12, 1 and 2% of G₀W₀'s gap). The correction for images puts its whole charge at the H, which by a model of two point charges lowers its level by about 0.02 eV.", "lab_check": "We found no measured thermodynamic level or formation energy of this defect in an amorphous film, so those and their trends with composition are unchecked. r²SCAN and HSE06 make H a shallow donor in crystalline ZnO, In₂O₃ and β-Ga₂O₃, as H or muonium is observed to be, while DD-PBE0 and HISS put its (+1/−1) level 0.3 eV under β-Ga₂O₃'s conduction edge. In dense amorphous InGaZnO₄ each method makes the lowest H⁺ stabler than the lowest H⁻ up to the conduction edge, in all eight cells, and in HSE06 no neutral atom was stable at any of 58 sites, as measured carriers and muons imply. A hydroxyl beside two trapped electrons, which was searched after that check, is stabler than the cell's lowest H⁺ at the edge in one of them in DD-PBE0 and HISS, and in none in r²SCAN or HSE06. With no bar set, H⁻'s filled level there (at the 50 or so sites where it stood out from the valence band) was on average 27% shallower in HSE06 than a measured state that grows with H but may be OH's, and 3 to 6% deeper in HISS and DD-PBE0. Five of hydrogen's harmonic wavenumbers in crystalline ZnO and In₂O₃ were 5.3% from measured ones in r²SCAN (root mean square, with the stretches' anharmonicity taken out), which just misses our bar of 5%. HSE06's gap of amorphous InGaZnO₄ is 21% under measured ones, and DD-PBE0's and HISS's are 8 to 9% over.", "cell": {"atoms": "In28 Ga28 Zn14 O98", "side_Å": 12.85, "film's_density_g/cm³": 5.88}, "site": "cell 7, site 156, an O that was chosen at random, apart from its cell's others", "cell's_gap_eV": {"r²SCAN": 1.27, "HSE06": 2.4, "DD-PBE0": 3.38, "HISS": 3.34, "HSE06, relaxed": 2.41}, "calculated_static_permittivity_in_the_correction": 12.5, "charges": [{"charge": "+1", "starting_structures": "60, of which 8 went to another place or bonding", "hydrogen_is": "a hydroxyl", "hydrogen": [{"nearest_O_Å": 0.971, "next_O_Å": 2.12, "between_those_O_Å": 3.08, "nearest_O's_metals": "Zn at 2.02 Å (4 O), Ga at 2.03 Å (5 O), In at 2.30 Å (6 O)", "Bader_charge_e": 0.58}], "from_the_chosen_site_Å": 2.53, "film's_change": {"furthest_move": "Ga by 1.10 Å", "move_over_0.5_Å": "2 Ga, 1 Zn and 1 O", "bonds_broken": "1 Ga–O and 1 Zn–O", "bonds_made": "2 Ga–O"}, "atoms_within_3.5_Å_xyz": "H 0.00 0.00 0.00; O -0.01 -0.01 0.97; O -0.09 0.43 -2.08; Ga 1.32 1.47 -1.32; O 0.30 -2.23 -0.83; In -1.23 -1.95 0.84; Ga -0.64 1.84 1.52; O 0.64 2.44 0.11; O -2.49 -0.47 -0.07; Zn 1.73 -0.52 1.88; O 2.72 0.46 -0.79; Ga 0.26 -1.52 -2.51; O -2.09 1.14 2.51; O -1.88 2.89 0.44", "H's_wavenumbers_cm⁻¹": [3623, 1044, 774], "formation_energy_eV": {"r²SCAN": -0.72, "HSE06": -0.52, "DD-PBE0": -0.13, "HISS": -0.17, "HSE06, relaxed": -0.47}, "of_which_the_images'_correction_in_r²SCAN_eV": 0.13, "a_lower_form_one_hop_away": {"hop": "the proton moves to another O", "barrier_in_r²SCAN_eV": 0.62, "formation_energy_eV": {"r²SCAN": -1.03, "HSE06": -0.89, "DD-PBE0": -0.5, "HISS": -0.59, "HSE06, relaxed": -0.83}}, "to_add_for_a_free_energy_eV": {"for its H, against 0.05 bar of H₂": {"100 °C": 0.45}}}, {"charge": "0", "searched_without": "any start from the hydroxyl beside trapped electrons, which with one electron may be a form too, and the lowest", "starting_structures": "2, of which 1 trapped their charge elsewhere in the film and 1 gave electrons to the conduction band", "no_form": "r²SCAN found none here, and the hybrids weren't tried."}, {"charge": "−1", "searched_as": "H⁻ on metal", "starting_structures": "45, of which 8 gave electrons to the conduction band and 4 went to another place or bonding", "hydrogen_is": "H on metal", "hydrogen": [{"nearest_O_Å": 2.546, "its_metals": "In at 1.87 Å (5 O), In at 2.03 Å (5 O)", "Bader_charge_e": -0.47}], "from_the_chosen_site_Å": 2.49, "film's_change": {"furthest_move": "O by 1.45 Å", "move_over_0.5_Å": "2 O", "bonds_broken": "2 In–O", "bonds_made": "2 In–O"}, "atoms_within_3.5_Å_xyz": "H 0.00 0.00 0.00; In 1.21 -0.16 -1.42; In -1.14 -0.90 1.42; O 0.80 -0.84 2.27; O -2.63 -0.81 -0.15; O 0.03 1.32 -2.42; O 0.38 2.70 0.47; In 0.99 1.43 2.19; O 0.14 -1.77 -2.38; O 2.45 -1.61 -0.48; O -1.24 1.00 2.55; In -1.02 2.69 -1.21; O -0.66 -3.03 0.66; O 2.54 1.64 -1.15; O -2.54 2.26 0.17; In 2.10 -2.32 1.41", "H's_wavenumbers_cm⁻¹": [1449, 761, 660], "highest_filled_Kohn–Sham_level_with_over_8%_on_H,_where_near_or_over_the_valence_edge_eV": {"r²SCAN": -1.38, "HSE06": -2.25, "DD-PBE0": -3.19, "HISS": -3.07, "HSE06, relaxed": -2.26}, "formation_energy_eV": {"r²SCAN": 1.15, "HSE06": 1.08, "DD-PBE0": 0.67, "HISS": 0.75, "HSE06, relaxed": 1.04}, "of_which_the_images'_correction_in_r²SCAN_eV": 0.09, "to_add_for_a_free_energy_eV": {"for its H, against 0.05 bar of H₂": {"100 °C": 0.29}}}, {"charge": "−1", "searched_as": "a hydroxyl beside two trapped electrons", "starting_structures": "103, of which 46 gave electrons to the conduction band, 11 trapped their charge elsewhere in the film and 8 went to another place or bonding", "hydrogen_is": "a hydroxyl", "hydrogen": [{"nearest_O_Å": 0.969, "next_O_Å": 2.14, "between_those_O_Å": 3.05, "nearest_O's_metals": "In at 2.12 Å (6 O), In at 2.25 Å (4 O), In at 2.43 Å (6 O)", "Bader_charge_e": 0.59}], "trapped_electrons": {"of_the_highest_filled_level": "Ga with 3 O has 24% (and gains 0.73 e), In with 4 O has 15% (and gains 0.44 e)", "closest_of_those_metals": "Ga–In at 2.64 Å, against 3.00 in the perfect film"}, "from_the_chosen_site_Å": 2.22, "film's_change": {"furthest_move": "O by 1.55 Å", "move_over_0.5_Å": "2 O, 1 Zn and 2 Ga", "bonds_broken": "1 In–O, 3 Ga–O and 1 Zn–O", "bonds_made": "1 In–O, 3 Ga–O and 1 Zn–O"}, "atoms_within_3.5_Å_xyz": "H 0.00 0.00 0.00; O 0.74 -0.34 0.53; O -1.00 0.49 -1.83; O -1.65 -0.12 1.48; O 1.18 2.05 -0.70; Ga 0.65 1.26 -2.27; In 2.56 0.74 0.40; In 1.22 -2.51 0.18; In -0.02 -0.29 2.85; In -1.69 -1.60 -1.99; O -0.69 -3.05 -0.76; O 0.46 -2.46 2.22; In 0.03 3.33 0.49; Ga 1.81 -1.77 -2.29; Ga -2.85 -1.51 1.17; Ga -2.61 1.45 1.74; O 2.00 0.25 2.81; O 1.80 0.02 -2.97", "H's_wavenumbers_cm⁻¹": [3645, 891, 713], "trapped_electrons'_Kohn–Sham_level_eV": {"r²SCAN": -0.51, "HSE06": -1.15, "DD-PBE0": -2.03, "HISS": -1.75, "HSE06, relaxed": -1.25}, "formation_energy_eV": {"r²SCAN": 1.06, "HSE06": 0.89, "DD-PBE0": 0.5, "HISS": 0.66, "HSE06, relaxed": 0.85}, "of_which_the_images'_correction_in_r²SCAN_eV": 0.05, "to_add_for_a_free_energy_eV": {"for its H, against 0.05 bar of H₂": {"100 °C": 0.44}}, "relaxed_at_+1,_in_r²SCAN_at_the_lower_cutoff": {"over_the_form_given_at_+1_eV": 0.38, "film's_furthest_atom_from_its_first_place_Å": 0.68}}], "level_(+1/−1)_from_the_conduction_edge_eV": {"r²SCAN": 0.89, "HSE06": 0.71, "DD-PBE0": 0.31, "HISS": 0.41, "HSE06, relaxed": 0.66}, "that_level_with_each_form_at_−1_eV": {"searched as H⁻ on metal": {"r²SCAN": 0.93, "HSE06": 0.8, "DD-PBE0": 0.4, "HISS": 0.46, "HSE06, relaxed": 0.76}, "searched as a hydroxyl beside two trapped electrons": {"r²SCAN": 0.89, "HSE06": 0.71, "DD-PBE0": 0.31, "HISS": 0.41, "HSE06, relaxed": 0.66}}, "that_level_with_the_lower_forms_one_hop_away_eV": {"r²SCAN": 1.04, "HSE06": 0.89, "DD-PBE0": 0.5, "HISS": 0.62, "HSE06, relaxed": 0.84}, "stable_charge_at_the_conduction_edge,_before_any_hop": {"r²SCAN": "+1", "HSE06": "+1", "DD-PBE0": "+1", "HISS": "+1", "HSE06, relaxed": "+1"}, "those_methods_agree_on_it": true, "note_on_the_runs": "A run of rough relaxations has up to four, with the time of all and the steps of the longest.", "run_times": ["rough r²SCAN relaxations of a search, in our DFT code, 33 runs (168 to 169 atoms): 57 to 525 s each on 8 vCPUs (AMD EPYC, Intel Xeon).", "relaxations with a learned potential, and not DFT, 2 runs (169 atoms): 6 to 7 s each on one shared H100.", "r²SCAN relaxation and single point, in our DFT code, 6 runs (168 to 169 atoms): 208 to 652 s each on 8 vCPUs (AMD EPYC, Intel Xeon).", "single points in HSE06, DD-PBE0, HISS, with the search for lower states, in our DFT code, 3 runs (168 to 169 atoms): 37 to 52 s each on one H200.", "HSE06 relaxation and single point, in our DFT code, 3 runs (168 to 169 atoms): 20 to 31 s each on one H200.", "r²SCAN force constants by finite differences, in our DFT code, 3 runs (169 atoms): 201 to 523 s each on 8 vCPUs (AMD EPYC, Intel Xeon).", "the molecule H₂ in each method, in our DFT code (2 atoms): 50 s on one H200.", "rough r²SCAN relaxations of a search, in our DFT code, 28 runs (168 to 169 atoms): 233 to 2,202 s each on 4 vCPUs (AMD EPYC, Intel Xeon).", "single points in HSE06, DD-PBE0, HISS, with the search for lower states, in our DFT code (169 atoms): 69 s on one H100.", "HSE06 relaxation and single point, in our DFT code (169 atoms): 44 s on one H100.", "r²SCAN relaxation and single point, in our DFT code (168 atoms): 15 s on one H200.", "single points in r²SCAN, HSE06, DD-PBE0, HISS, with the search for lower states, in our DFT code (168 atoms): 126 s on one H200.", "single points in HSE06, with the search for lower states, in our DFT code (168 atoms): 37 s on one H200."]}